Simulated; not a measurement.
{"formula": "RbK3Cd2Pb2", "space_group": "Pm", "property": "spin–orbit splittings at the band edges", "method": {"name": "r²SCAN with spin–orbit coupling", "program": "dft", "known_error": "In our tests on 11 semiconductors with no atom heavier than tellurium, r²SCAN's split-off energies were typically 5% under the measured ones (in Carrier and Wei, arXiv:cond-mat/0403409), while its gaps are usually too narrow, and its spin splittings have had only one test against measurement (Sakano et al., arXiv:1205.3005)."}, "notes": ["The bands, and so the gap, were made self-consistent with spin–orbit coupling, with no atom moved.", "Coordinates of k are in the reciprocal axes of the conventional cell.", "The remaining notes are on the crystal's structure and ground state.", "The ground state's two gaps alone don't show whether spin–orbit coupling has inverted the bands.", "Without spin–orbit coupling, the gap in r²SCAN of a compound of Pb, Bi or Po can be far wider than the real one, as it is in PbTe and Bi₂Te₃."], "caution": "Some of these results are doubtful; see the notes after them.", "structure": {"cell": {"a": 6.995, "b": 6.573, "c": 7.16, "beta": 104.21}, "sites": [["Rb", "1a", 0, 0, 0], ["K", "1a", 0.3481, 0, 0.6565], ["K", "1b", 0.0643, 0.5, 0.3601], ["K", "1b", 0.7126, 0.5, 0.6995], ["Cd", "2c", 0.5348, 0.2501, 0.1783], ["Pb", "1a", 0.7941, 0, 0.4548], ["Pb", "1b", 0.2682, 0.5, 0.9085]], "relaxed_in": "r²SCAN", "starting_structure": "a calculated one from the Open Quantum Materials Database"}, "values": {"r²SCAN_gap_without_the_coupling_eV": 0.17, "r²SCAN_gap_with_the_coupling_eV": 0.26, "valence_top_at": "near k = (0.15, 0.32, 0.21)", "conduction_bottom_at": "near k = (0.06, 0, 0.06)", "valence_spin_splitting_meV": 14, "conduction_spin_splitting_meV": 9}, "ground_state": {"method": "r²SCAN", "program": "dft", "energy_above_hull_meV_per_atom": 3, "magnetic_order": "none"}, "notes_on_the_results": {"notes": ["In so narrow a gap the coupling may have inverted the bands, which this calculation doesn't check.", "Without the coupling, neither edge is a threefold level that lies clear of the other bands, so no split-off energy is given.", "Spins at the valence edge: the band's two branches lie 14 meV apart. The edge is a valley away from the k-points at which time reversal makes them meet, so it has no linear coefficient. Of such points the band comes nearest to the edge at the zone-boundary point k = (0.5, 0, −0.5), 34 meV lower, near which its branches part by 2αk, with α of 0.09 eV Å along [0 1 0] and next to nothing across it.", "Spins at the conduction edge: the band's two branches lie 8.6 meV apart. The edge lies 0.090 Å⁻¹ from Γ, where time reversal makes them meet, and 13 meV lower than the band there. That is more than the splitting, so the edge has been moved by something else, and no linear coefficient describes it. Close to Γ the band's branches part by 2αk, with α of 0.51 eV Å along [0 1 0], 0.15 roughly along [1 0 −1], and next to nothing at right angles to both, which doesn't count as the edge's."]}, "run_times": {"this_property": ["r²SCAN+SOC single point with band energies (8 atoms, 48 k-points, with a search for the band edges over many further k-points): 94 s on 16 vCPUs (Intel Xeon)."]}}